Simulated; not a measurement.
{"formula": "AgSnO(PO4)", "space_group": "C2/c", "property": "point defect", "of": {"defect": "interstitial H"}, "method": {"name": "r²SCAN supercell at one k-point, searched from several starting structures in PBEsol, corrected for its size, and set against HSE06's band edges", "program": "VASP 6.6.1, with our DFT code for the band edges and the permittivity, and pydefect 0.10.1 for the correction"}, "notes": ["Charges from +1 to −1 were calculated, in a supercell of 80 atoms whose images lie 10.3 Å apart. There, at one mean-value k-point, away from Γ, VASP relaxed twelve defect structures with PBEsol, and then, with r²SCAN, the best at each charge that the defect held. A relaxation stops, often at its first step in the second functional, once it is predicted to gain under 4 meV more in the first or 8 meV in the second, and that gain is counted. One that runs out of steps may have up to 50 meV left. The size correction (after Kumagai and Oba) uses a static permittivity of 8.1 to 11.5 by axis.", "Only its likeliest places were calculated, so a lower one may have been missed. Only the nearest neighbours are listed, so longer bonds may be left out. HSE06 often makes so wide a gap too narrow, by a few tenths of an eV or, in the widest, by over 2 eV, so levels may lie further from one edge or both than is given, and one just inside the true gap may be missed. The edges' error also passes into the formation energies of charged states, and of those with a shallow or localised carrier.", "The remaining notes are on the crystal's structure and ground state.", "r²SCAN puts Cu's and Ag's filled d levels too high, so such a compound's gap is typically 0.8 to 1.5 eV too narrow, and can close."], "caution": "Some of these results are doubtful; see the notes after them.", "values": {"host_band_gap_eV": 3.19, "stable_charges": [1, 0], "further_charges_may_be_stable": true, "transition_levels": [{"charges": "+1/0", "above_valence_band_eV": null, "below_conduction_band_eV": null}], "formation_energy_with_fermi_level_at_valence_band_top_eV": {"+1": -0.52, "0": null, "-1": 5.44}, "formation_energy_with_fermi_level_in_mid_gap_eV": 1.08, "growth_for_these_energies": {"chemical_potentials_from_elements_at_0_K_eV": {"H": -1.26}, "in_equilibrium_with": ["the phases into which the crystal would decompose, in its place", "elemental Ag", "solid SnO₂ from the Materials Project", "solid Ag₃PO₄ (structure by analogy)", "solid AgSn₂(PO₄)₃ (structure by analogy)", "solid Sn(PO₄)(OH) (structure by analogy)"]}, "unpaired_electrons": {"+1": 0, "0": 1}}, "structure": {"cell": {"a": 6.944, "b": 8.795, "c": 7.253, "beta": 116.1}, "sites": [["Ag", "4e", 0, 0.3363, 0.25], ["Sn", "4a", 0, 0, 0], ["P", "4e", 0, 0.6818, 0.25], ["O", "4e", 0, 0.0827, 0.25], ["O", "8f", 0.0905, 0.2173, 0.6317], ["O", "8f", 0.1779, 0.4233, 0.9006]], "relaxed_in": "r²SCAN", "starting_structure": "a calculated one from the Alexandria database"}, "ground_state": {"method": "r²SCAN", "program": "our DFT code", "energy_above_hull_meV_per_atom": 30, "magnetic_order": "none"}, "notes_on_the_results": {"notes": ["Aligned by the mean electrostatic potential, HSE06's valence-band top lies 0.94 eV below r²SCAN's, and its conduction-band bottom 0.35 eV above r²SCAN's, whose gap is 1.91 eV with the supercell's settings. These values leave out spin–orbit coupling, which narrows the ground state's gap by 0.06 eV. Unless it is said below, a deep level stays put while those edges move, so its depth changes by that edge's shift.", "It isn't known whether the defect can turn negative.", "At a charge of +1, it has 1 O at 1.01 Å. At a charge of 0 the defect has the localised electron. 40% of its orbital is on one Sn, with 28% in all on four O nearby. The Sn's 6 bonds to O, of 1.94 to 2.15 Å, lengthen by between 0.04 and 0.18 Å.", "At a charge of −1 it or the atoms near it can rearrange, but the best such structure that was found misses being stable by 0.02 eV where it comes nearest: it has 1 Ag at 1.74 Å and 1 Sn at 1.79 Å, and one O atom has moved 0.7 Å away from it.", "By these energies the crystal can't form from O₂ at 1000 K and 1 bar (−1.10 eV for O), so, of the growths that its competing phases allow, the one that needs the least of that gas is taken, whether or not it is the best. These energies put the crystal 30 meV per atom above its competing phases of other formulas, so it is taken as level with them, which narrows the chemical potentials' range or fixes them. From H₂ gas at 1000 K and 1 bar, whatever else that would form, H⁺ costs −1.07 eV with the Fermi level at the valence-band top.", "The following capture's numbers are only for information, and aren't settled, since the energy of one of its two charges isn't. At a charge of 0 the defect can capture a hole from the valence-band top, which frees 2.75 eV. The atoms then move, by 3.1 amu^½ Å in mass-weighted distance, and give 1.23 eV to phonons, so the emission peaks at 1.52 eV. Of that relaxation, 0.33 eV is the correction for the cell's size, mostly for the ions' polarisation beyond it. The motion and its forces are only those within the cell. By the forces that set off that motion, the phonons' mean energy is 67 meV, and so the Huang–Rhys factor is 18. That makes the band 0.68 eV wide at half its height in the cold, and 0.73 eV at 300 K. The two states' parabolas cross 0.47 eV up, which is the classical barrier to capture without light. Any error in HSE06's gap passes into these energies.", "At a charge of 0 the electron is loosely trapped. In our tests such ones came out up to 1.1 eV deeper than in HSE06, so that charge's energy and levels aren't settled.", "These numbers aren't settled, and are only for information. With the Fermi level at the valence-band top, the formation energy came out at 2.23 eV at a charge of 0. A localised carrier's energy is from an orbital of the distorted cell without it, and moves with its band edge from r²SCAN to HSE06. Counted from the valence-band top, the runs put the level (+1/0) at 2.75 eV.", "Steam and hydrogen's other gaseous compounds are counted only as solids at 0 K, so in a crystal that hydrogen reduces easily the true formation energy is higher. With the Fermi level less than 0.52 eV above the valence-band top its energy is below zero, so it would form until it had pushed the Fermi level back."], "on_the_method": {"known_error": "This sort of defect wasn't checked systematically, but donors' levels deeper than 0.1 eV were 0.4 eV from measured ones on average, and anion vacancies' 0.6 eV; formation energies were 0.5 eV off for Schottky and Frenkel pairs, nearly all in halides, and a like calculation of neutral oxygen vacancies was 0.8 eV off."}}, "run_times": {"this_property": ["Our DFT code, r²SCAN single point (16 atoms, 48 k-points): 16 s on 4 vCPUs (Intel Xeon).", "Our DFT code, HSE06 single point with band energies (16 atoms, 48 k-points, bands at 2 k-points): 29 s on 16 vCPUs (AMD EPYC).", "Our DFT code, r²SCAN single point with band energies (16 atoms, 100 k-points, bands at 4 k-points): 20 s on 4 vCPUs (Intel Xeon).", "Our DFT code, r²SCAN DFPT Γ-point phonons, permittivity and Born charges with their ground state (16 atoms, 84 k-points, further k-points of its own for the field's response): 1.9 min on 16 vCPUs (Intel Xeon).", "pydefect, finite-size charge corrections, 15 runs: 2 to 3 s each on 4 vCPUs (AMD EPYC), summing to 33 s.", "Its runs, timed or not, include those on the perfect crystal, and any on an element, but not those behind its hull of competing phases."]}}